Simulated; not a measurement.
{"formula": "Cs2NpBr5Cl", "space_group": "I4mm", "property": "electric field gradients and quadrupole couplings", "method": {"name": "r²SCAN+U (U = 1 eV on Np)", "program": "dft", "known_error": "In our tests on 74 crystals, none a known magnet or with a U, 83 quadrupole couplings lay typically 10% from the measured ones, but small ones can be far off, and in four salts with nearly degenerate d orbitals Fe's Mössbauer splittings were mostly 1.6 to 3 times too large."}, "notes": ["The gradients are for atoms at rest. Vzz is the tensor's principal value of largest size. A coupling is the size of eQVzz/h, for the isotope's tabulated quadrupole moment Q (Stone, IAEA, INDC(NDS)-0833, 2021). A site's number counts its element's sites in the structure's order.", "Spin–orbit coupling is left out, which can move the gradients at and beside Np. In our tests it moved some heavy elements' by next to nothing, and Bi's in Bi₂Se₃ by over half.", "The gradients are those of the magnetic state, whose order, uneven filling of the orbitals or slight distortion can give a site a gradient or an asymmetry that the structure's symmetry forbids. Where it makes a site's atoms differ, the largest is given. An NQR line leaves out the hyperfine field of that order, which would split it.", "The remaining notes are on the crystal's structure and ground state.", "The ground state's moments on neptunium are the spins alone, without the orbital moments that spin–orbit coupling brings. The real moments on neptunium, and their order, may be quite different, or they may vanish.", "With spin–orbit coupling a gap in r²SCAN+U is usually too narrow, so it needn't be nearer the real one than the gap without.", "r²SCAN+U can choose the wrong magnetic order, or give one to a crystal that really has none."], "caution": "The crystal's structure or ground state is in some doubt; see the notes after the results.", "structure": {"cell": {"a": 7.887, "c": 11.076}, "sites": [["Cs", "4b", 0, 0.5, 0], ["Np", "2a", 0, 0, 0.2484], ["Br", "2a", 0, 0, 0.4985], ["Br", "8c", 0.2485, 0.2485, 0.2503], ["Cl", "2a", 0, 0, 0.014]], "relaxed_in": "r²SCAN+U (U = 1 eV on Np)", "starting_structure": "a calculated one from the Alexandria database"}, "values": {"sites": {"Cs": {"Vzz_1e21_V_per_m2": 0.79, "asymmetry": 0.05, "isotope": "133Cs", "quadrupole_coupling_size_MHz": 0.066, "highest_NQR_line_MHz": 0.014}, "Np": {"Vzz_1e21_V_per_m2": null}, "Br1": {"Vzz_1e21_V_per_m2": 7.84, "asymmetry": 0.0, "isotope": "79Br", "quadrupole_coupling_size_MHz": 58.5, "highest_NQR_line_MHz": 29.2}, "Br2": {"Vzz_1e21_V_per_m2": 7.99, "asymmetry": 0.03, "isotope": "79Br", "quadrupole_coupling_size_MHz": 59.6, "highest_NQR_line_MHz": 29.8}, "Cl": {"Vzz_1e21_V_per_m2": 3.23, "asymmetry": 0.0, "Vzz_axis": "along c (towards a neighbouring Np)", "isotope": "35Cl", "quadrupole_coupling_size_MHz": 6.39, "highest_NQR_line_MHz": 3.19}}}, "ground_state": {"method": "r²SCAN+U", "program": "dft", "energy_above_hull_meV_per_atom": 2, "magnetic_order": "antiferromagnetic", "kind_of_order_is_decided_in_this_method": false}, "notes_on_the_results": {"notes": ["In 10²¹ V/m², Vzz comes out as −6.83 (asymmetry 0.00) at Np. That isn't given as a value, since the f shell may be partly filled, and this calculation can't be relied on for which of its orbitals are filled.", "By Löwdin's projections, Cl's p orbital along the axis of Vzz holds 1.73 electrons, and the two across it 1.82 each on average. These counts move charge from anions to cations, so they compare only between sites with like neighbours, and to about 0.03 electron. In our tests an imbalance of under 0.2 electron followed the gradient poorly.", "The remaining notes are on the crystal's structure and ground state.", "The magnetic order is undecided, since the lowest states are too close to rank with confidence. The spins lie 7.9 Å or more apart and hardly couple, so they would be paramagnetic at all but the lowest temperatures.", "The gap depends on the order: in r²SCAN+U and on the same k-points, another state, with a net moment of 3.0 μB per formula unit, has a gap that is 0.14 eV narrower.", "The electrons with a U may settle in several states, and this is the lowest that a search found in this cell."]}, "run_times": {"this_property": ["r²SCAN+U single point with electric field gradients (18 atoms, 64 k-points, spin-polarised): 54 s on 16 vCPUs (Intel Xeon).", "r²SCAN+U single point (18 atoms, 64 k-points, spin-polarised): 1.7 min on 16 vCPUs (Intel Xeon).", "Together these used 42 vCPU-minutes."]}}